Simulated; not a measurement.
{"formula": "CaMnGe3", "space_group": "P6_3/mmc", "property": "plasma frequency and Fermi velocity", "method": {"name": "r²SCAN", "program": "The DFT code and BoltzTraP2 26.3.1", "known_error": "In our tests on 28 metals, its plasma frequencies missed the measured ones by 13% in the median and were mostly too high, most of all in the magnets Fe and FeSn, at 1.7 and 2.6 times the measured."}, "notes": ["BoltzTraP2 interpolated the bands from 243 irreducible k-points. The sums over the Fermi surface are at 300 K, without spin–orbit coupling. The plasma frequency is Drude's, unscreened. All electrons are taken to have one mean free path λ, which isn't calculated. Correlations that make electrons heavier are left out.", "These are the figures of the magnetic order that is given, and can change much with that order.", "The remaining notes are on the crystal's structure and ground state.", "r²SCAN can give a metal moments that are too large, or that the real one lacks, and can choose the wrong order."], "structure": {"cell": {"a": 6.088, "c": 5.796}, "sites": [["Ca", "2c", "1/3", "2/3", 0.25], ["Mn", "2a", 0, 0, 0], ["Ge", "6h", 0.8055, 0.611, 0.25]], "relaxed_in": "r²SCAN", "starting_structure": "a calculated one from the Alexandria database"}, "values": {"plasma_frequency_eV": 3.05, "rms_fermi_velocity_1e5_m_per_s": 5.31, "resistivity_times_mean_free_path_1e-16_ohm_m2": 29.5, "lowest_plasma_frequency_eV": 2.93, "highest_plasma_frequency_eV": 3.29, "resistivity_times_mean_free_path_along_best_axis_1e-16_ohm_m2": 23.6, "resistivity_times_mean_free_path_along_worst_axis_1e-16_ohm_m2": 33.8, "spin_polarisation_of_current_percent": 5}, "ground_state": {"method": "r²SCAN", "program": "dft", "energy_above_hull_meV_per_atom": 85, "magnetic_order": "ferromagnetic"}, "notes_on_the_results": {"notes": ["The plasma frequency is 2.93 eV in the ab plane and 3.29 along c, with a root mean square of 3.05.", "The resistivity times λ is 33.8 × 10⁻¹⁶ Ω m² in the ab plane and 23.6 along c, with a harmonic mean of 29.5.", "The mean plasma frequency is 2.21 eV for the majority spin and 2.11 eV for the minority spin, which add in squares. In these sums the two spins have 0.16 and 0.07 states per eV and atom, with root-mean-square velocities of 4.61 and 6.62 × 10⁵ m/s. With one relaxation time, the current's spin polarisation is 5%, in favour of the majority spin."]}, "run_times": {"this_property": ["r²SCAN single point with band energies, 5 runs (10 atoms, 576 k-points, spin-polarised): from 15 s (bands at 50 k-points) to 34 s (bands at 320 k-points) on 16 vCPUs (AMD EPYC), summing to 1.9 min.", "BoltzTraP2, band interpolation and Boltzmann transport, 3 runs (10 atoms, 10 bands): from 6 s (50 irreducible k-points) to 7 s (112 irreducible k-points) on 4 vCPUs (AMD EPYC), summing to 19 s.", "Together these used 31 vCPU-minutes."]}}